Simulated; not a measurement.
{"formula": "Sn6TeSe3S2", "space_group": "C2/m", "property": "relaxed structure and formation energy", "method": {"name": "r²SCAN+rVV10", "program": "our DFT code", "known_error": "On compounds with a large volume per atom in our tests, it missed measured formation enthalpies by 0.06 eV per atom and volumes by 1.7% on average. Its competing phases and elements may have used any of our builds. Put on one zero, their energies agreed within 0.13 meV per atom in nine of ten, but about one magnetic run in fifty ended in another state."}, "notes": ["The values with spin–orbit coupling rest on a further run, with no atom moved. All the others leave it out. In our tests on six compounds, our DFT code and VASP differed by 0.01 eV per atom on average in the coupling's effect on the formation energy.", "The hull is built from a list of measured and predicted phases of these elements, in the same method. Most of those were relaxed by a learned potential and then loosely by DFT, which in a few left the potential's cell as it was.", "The states at the Fermi level are averaged over about 0.1 eV.", "A label such as Sn1 counts that element's sites, in the structure's order.", "Our list of phases has no other structure of this formula, so none was compared."], "caution": "Some of these results are doubtful; see the notes after them.", "values": {"formation_energy_eV_per_atom": -0.395, "energy_above_hull_meV_per_atom": 65, "cohesive_energy_eV_per_atom": 3.53, "band_gap_eV": 0.0, "states_at_fermi_level_per_eV_per_atom": 0.04, "unenhanced_sommerfeld_coefficient_mJ_per_K2_per_mol_of_atoms": 0.09, "density_g_per_cm3": 5.81, "volume_Å3_per_atom": 27.18, "magnetic_order": "none", "formation_energy_with_spin_orbit_eV_per_atom": -0.385, "band_gap_with_spin_orbit_eV": 0.0, "states_at_fermi_level_with_spin_orbit_per_eV_per_atom": 0.04, "dimensions_of_bonding": 3, "is_polar": false, "nearest_neighbours_Å": {"Sn–S": 2.66, "Sn–Se": 2.75, "Sn–Te": 3.14}, "neighbours": {"Sn1": "3 Se (2 at 2.75 and 1 at 3.14 Å) and 1 S at 2.94 Å [SnSe₃S, all to one side, with angles of 83, 87, 98 and 164°; 2 more S at 3.46 Å]", "Sn2": "2 S at 2.66 Å (103° apart), 3 Se (1 at 3.06 and 2 at 3.44 Å) and 1 Te at 3.16 Å", "Sn3": "1 S at 2.87 Å, 3 Se (1 at 2.89 and 2 at 2.96 Å) and 2 Te at 3.14 Å [SnSSe₃Te₂ octahedron, angles 83 to 97°]", "Te": "6 Sn (4 at 3.14 and 2 at 3.16 Å)", "Se1": "6 Sn (4 at 2.96 and 2 at 3.14 Å)", "Se2": "6 Sn (4 at 2.75 to 3.06 and 2 at 3.44 Å)", "S": "4 Sn (2 at 2.66, 1 at 2.87 and 1 at 2.94 Å)"}, "shortest_distances_of_other_pairs_Å": {"Sn–Sn": 3.71}, "lowest_mixture_of_other_formulas": [{"formula": "SnSe", "space_group": "Pnma", "share_of_atoms": 0.5, "formation_energy_eV_per_atom": -0.478, "structure_is_from": "the Materials Project"}, {"formula": "SnS", "space_group": "Pnma", "share_of_atoms": 0.333, "formation_energy_eV_per_atom": -0.522, "structure_is_from": "the Materials Project"}, {"formula": "SnTe", "space_group": "Fm-3m", "share_of_atoms": 0.167, "formation_energy_eV_per_atom": -0.283, "structure_is_from": "the Materials Project"}], "energy_above_that_mixture_meV_per_atom": 65}, "structure": {"cell": {"a": 17.754, "b": 4.16, "c": 8.894, "beta": 96.7}, "sites": [["Sn", "4i", 0.177, 0, 0.5768], ["Sn", "4i", 0.1784, 0, 0.0813], ["Sn", "4i", 0.4934, 0, 0.7347], ["Te", "2a", 0, 0, 0], ["Se", "2c", 0, 0, 0.5], ["Se", "4i", 0.3427, 0, 0.229], ["S", "4i", 0.3319, 0, 0.7349]], "relaxed_in": "r²SCAN+rVV10", "before_relaxation": {"source": "a calculated one from the Alexandria database", "space_group": "C2/m", "cell": {"a": 18.647, "b": 4.26, "c": 8.677, "beta": 102.77}, "sites": [["Sn", "4i", 0.1697, 0, 0.5901], ["Sn", "4i", 0.1725, 0, 0.1082], ["Sn", "4i", 0.4975, 0, 0.7352], ["Te", "2a", 0, 0, 0], ["Se", "2c", 0, 0, 0.5], ["Se", "4i", 0.3391, 0, 0.1835], ["S", "4i", 0.3284, 0, 0.6819]]}}, "notes_on_the_results": {"notes": ["DFT reaches this structure both by itself and after a learned potential has taken the relaxation's first steps. No distortion of lower symmetry was looked for, except any that an order of spins or orbitals brings, so the crystal may be unstable against one.", "The crystal's relaxation moved far from the starting structure.", "Through its 3 Se and 1 S, Sn1 shares edges with 5 Sn, and corners with 8 Sn (Sn–Se/S–Sn 92 to 180°). Through its 1 Te, 3 Se and 2 S, Sn2 shares edges with 11 Sn, and corners with 4 Sn (Sn–Se/Te–Sn 161 to 180°). Through its 2 Te, 3 Se and 1 S, Sn3 shares edges with 10 Sn, and corners with 8 Sn (Sn–Se/S/Te–Sn 92 to 180°).", "The formation energy is relative to grey Sn, trigonal Te, trigonal Se and orthorhombic S₈.", "No moments survive from a start with parallel spins.", "It has no gap, as the valence and conduction bands overlap, by at least 0.35 eV.", "With spin–orbit coupling it has no gap, as the valence and conduction bands overlap by at least 0.31 eV. Without it there is none, as they overlap by at least 0.35 eV. The two overlaps come from different k-points, so a change in them needn't all be the coupling's."]}, "run_times": {"relaxation_and_ground_state": ["The learned potential PET-MAD, first guess at the structure, which DFT may not use (12 atoms): 13 s on 4 vCPUs (Intel Xeon).", "Our DFT code, r²SCAN+rVV10 single point, 4 runs (12 atoms, 36 k-points): from 11 s (light settings) to 18 s (spin-polarised) on 4 vCPUs (AMD EPYC), summing to 63 s.", "Our DFT code, r²SCAN+rVV10 relaxation, 5 runs (12 atoms): from 11 s (36 k-points, 6 steps) to 37 s (144 k-points, 9 steps) on 16 vCPUs (AMD EPYC), summing to 97 s.", "Our DFT code, r²SCAN+rVV10 single point with band energies, 3 runs (12 atoms, 80 k-points): from 7 s (bands at 26 k-points) to 29 s (bands at 130 k-points) on 16 vCPUs (AMD EPYC), summing to 44 s.", "Our DFT code, r²SCAN+rVV10 single point with density of states (12 atoms, 80 k-points, 640-point k-mesh for the density of states): 23 s on 16 vCPUs (AMD EPYC).", "Our DFT code, r²SCAN+rVV10+SOC single point with density of states (12 atoms, 80 k-points, 640-point k-mesh for the density of states): 5.8 min on 16 vCPUs (AMD EPYC).", "Our DFT code, r²SCAN+rVV10+SOC single point with band energies (12 atoms, 80 k-points, bands at 12 k-points): 24 s on 16 vCPUs (AMD EPYC).", "Together these used 2.5 vCPU-hours."]}}